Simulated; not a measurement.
{"formula": "Ta3TeI4Cl3", "space_group": "P3m1", "property": "refractive index and optical absorption", "method": {"name": "r²SCAN+rVV10 by independent particles, moved to HSE06's gap, without excitons, local fields, phonons or spin–orbit coupling", "program": "dft", "known_error": "In our tests on 54 crystals with direct gaps over 1.2 eV, it missed the refractive index measured below the gap by 3% on average, while Abbe numbers were about a quarter too high, and absorption near the edge was often only half the measured."}, "notes": ["Local fields would lower the index and the absorption most for light polarised perpendicular to its layers. In our tests on four layered semiconductors, that index less the one within the layers was 0.2 to 0.6 too high, so a large birefringence may be half the real one, and a small one many times too small or of the wrong sign. If p, d or f levels of Te and I form a band edge, spin–orbit coupling mixes them, which can brighten a weak or forbidden transition, though not one that parity forbids, and can shrink the spread between polarisations.", "The onsets share the error of HSE06's gap. We have no test on such crystals, and in our tests on other compounds of early transition metals HSE06 was usually wider than the measured gap, mostly an edge of absorption, by 0.4 to 1.0 eV."], "caution": "Some of these results are doubtful; see the notes after them.", "structure": {"cell": {"a": 7.432, "c": 6.725}, "sites": [["Ta", "3d", 0.1295, 0.8705, 0], ["Te", "1a", 0, 0, 0.3165], ["I", "1b", "1/3", "2/3", 0.7656], ["I", "3d", 0.5026, 0.4974, 0.225], ["Cl", "3d", 0.8432, 0.1568, 0.7695]], "relaxed_in": "r²SCAN+rVV10", "starting_structure": "a calculated one, made by putting other elements into a structure from the Materials Project or the Crystallography Open Database and relaxing it with the learned potential PET-OMat"}, "values": {"refractive_index_at_long_wavelengths": 2.68, "electronic_permittivity": 7.16, "refractive_index_at_589_nm": 2.58, "refractive_index_at_589_nm_by_polarisation": {"across c": 2.53, "along c": 2.69}, "birefringence_at_long_wavelengths": 0.384, "birefringence_at_589_nm": 0.161, "abbe_number": null, "onset_of_direct_absorption_at_1_per_μm_eV": 1.54, "onset_above_band_gap_eV": 0.0, "onset_of_direct_absorption_at_10_per_μm_eV": 1.86, "direct_absorption_at_589_nm_per_μm": 2.6, "efficiency_of_an_ideal_solar_cell_0.5_μm_thick_by_direct_absorption_percent": 28.6}, "ground_state": {"method": "r²SCAN+rVV10", "program": "dft", "energy_above_hull_meV_per_atom": 6, "magnetic_order": "none"}, "notes_on_the_results": {"notes": ["Every transition is moved up by 0.56 eV, which makes the least direct gap 1.54 eV, as in HSE06. That is also its band gap.", "The transition across r²SCAN+rVV10's least direct gap, at M, is weak: its Kane energy 2|p|²/m is 0.08 eV, as a mean over polarisations (0.12 across c and 0.01 along c). The first transition at that point whose mean Kane energy is 1 eV or more lies 2.30 eV higher.", "Some polarisation reaches 1 per μm at 1.54 eV, and at 2.33 eV all of them do, a spread of 0.79 eV. By axis, it is first reached at 1.54 eV across c and 2.33 eV along c. In between, the strongest absorption falls back to 0.04 per μm, at 2.23 eV.", "Up to 9 eV, the mean ε₂, smoothed by 0.1 eV, has 5 peaks, of which the lowest in energy and the most prominent are 2.9 at 1.8 eV, 3.7 at 2.7 eV, 8.9 at 3.9 eV and 7.5 at 6.1 eV.", "Light of 589 nm lies above the direct gap, so the index there is the real part of a complex one, which we haven't tested and which can change fast with the wavelength. The mean index rises by 0.2261 from 656 to 486 nm, for an Abbe number of 7.0, which doesn't count, since the crystal absorbs at or near those wavelengths.", "Sunlight (AM1.5G) offers 27.5 mA/cm² above the band gap of 1.54 eV, of which a film 500 nm thick on a mirror, with no reflection at its front, absorbs 25.0. With only the radiative loss of a perfect absorber with that gap, a film's efficiency would be 28.6%.", "Spin–orbit coupling, which is left out, narrows the band gap by 0.07 eV, but hardly changes the least direct one.", "The remaining notes are on the crystal's structure and ground state.", "At its size, the gap in r²SCAN+rVV10 is typically 20 to 40% too narrow, by our tests, and can be under half the real one."]}, "run_times": {"this_property": ["HSE06 single point with band energies (11 atoms, 4×4×4 k-mesh, bands at 2 k-points): 37 s on 16 vCPUs (AMD EPYC).", "r²SCAN+rVV10 single point with independent-particle optics (11 atoms, 150 k-points, 144 bands, k·p interpolation between the k-points): 76 s on 4 vCPUs (Intel Xeon).", "r²SCAN+rVV10 single point with independent-particle optics (11 atoms, 150 k-points, 1 k-point for the optics, 33 empty bands): 56 s on 4 vCPUs (Intel Xeon).", "Together these used 19 vCPU-minutes."]}}